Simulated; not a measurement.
{"formula": "Tl3BiNp2S6", "space_group": "C2/m", "property": "orbital make-up of the electronic states", "method": {"name": "r²SCAN+rVV10, with Löwdin's projections of the states", "program": "our DFT code", "known_error": "In our tests on 61 crystals, our DFT code and VASP agreed within 0.05 eV on a centre and 1 point on a share nine times in ten, but another choice of orbitals often changes a share by 10 to 60% of itself, and typically moves a centre by 0.1 eV, or by 0.3 for an early metal's d and 0.7 for a metal's p."}, "notes": ["Our DFT code projects the states on free atoms' orbitals, made orthogonal by Löwdin's method, and our own script averages over energy, so counts and shares are approximate.", "A shell's centre is the mean energy of the middle 80% of its filled states, over all its element's atoms, and its marks are the means around their 10% and 90% points. Its count includes its share of the bonds, so a formally empty shell has one too.", "Energies are from the valence-band top, and states are counted down to −12 eV, or −17 for Tl 6s, Tl 6p, Bi 6s, Bi 6p, Np 6d and S 3p. A shell may have gaps between its marks, so its centre is a mean and needn't be a level. Weight in a distant band can pull a mark far out, and the centre too.", "In reality the 5f states of Np are much changed by spin–orbit coupling and by correlation, which are left out, so their figures are only a rough guide.", "The shares of the highest filled and the lowest empty state are means over any states that are degenerate with them. Those within 0.3 eV can differ, since a flatter band nearby can outweigh that state.", "The rest of the states lies in shells that aren't named, such as most elements' outer s, or in no orbital, as between the atoms. Most metals' empty p shells aren't projected on, so their neighbours' counts and shares take in part of that weight.", "The d shell of Np is wide enough to take in part of the neighbours' states, so its weight in the filled states can be too high.", "These states are calculated without spin–orbit coupling, which would split Bi 6p and Tl 6p, and could mix or swap the make-up of the band edges.", "The remaining notes are on the crystal's structure and ground state.", "A partly filled 5f shell has several states in r²SCAN, and a calculation can end in one that is up to 0.1 eV per atom above the lowest, with another gap and another ranking of the magnetic orders.", "The ground state's moments on neptunium are the spins alone, without the orbital moments that spin–orbit coupling brings. The real moments on neptunium, and their order, may be quite different, or they may vanish.", "r²SCAN puts the filled 5f levels of neptunium too high and the empty ones too low, so the real gap may be much wider than r²SCAN's.", "With spin–orbit coupling a gap in r²SCAN+rVV10 is usually too narrow, so it needn't be nearer the real one than the gap without.", "r²SCAN+rVV10 can choose the wrong magnetic order, or give one to a crystal that really has none."], "structure": {"cell": {"a": 7.108, "b": 12.367, "c": 7.778, "beta": 107.93}, "sites": [["Tl", "2a", 0, 0, 0], ["Tl", "4g", 0, 0.3329, 0], ["Bi", "2d", 0, 0.5, 0.5], ["Np", "4h", 0, 0.1658, 0.5], ["S", "4i", 0.2333, 0, 0.7066], ["S", "8j", 0.2363, 0.332, 0.7065]], "relaxed_in": "r²SCAN+rVV10", "starting_structure": "a calculated one from the Alexandria database"}, "values": {"filled_shells": {"Tl 6s": {"electrons_per_atom": 1.9, "centre_eV": -5.28, "lower_mark_eV": -6.8, "upper_mark_eV": -2.0}, "Tl 6p": {"electrons_per_atom": 0.9, "centre_eV": null, "lower_mark_eV": null, "upper_mark_eV": -2.4}, "Bi 6s": {"electrons_per_atom": 2.0, "centre_eV": -11.02, "lower_mark_eV": -14.3, "upper_mark_eV": -3.5}, "Bi 6p": {"electrons_per_atom": 2.1, "centre_eV": null, "lower_mark_eV": null, "upper_mark_eV": -3.4}, "Np 6d": {"electrons_per_atom": 1.9, "centre_eV": null, "lower_mark_eV": null, "upper_mark_eV": -2.1}, "Np 5f": {"electrons_per_atom": 4.2, "centre_eV": -0.55, "lower_mark_eV": -2.0, "upper_mark_eV": -0.2}, "S 3p": {"electrons_per_atom": 4.6, "centre_eV": -3.31, "lower_mark_eV": -5.3, "upper_mark_eV": -2.1}}, "shares_within_0.3_eV_of_the_valence_band_top_percent": {"Np 5f": 80, "S 3p": 14, "Np 6d": 2, "Tl 6p": 2, "Tl 6s": 1, "the rest": 1}, "shares_within_0.3_eV_of_the_conduction_band_bottom_percent": {"Tl 6p": 41, "Bi 6p": 21, "Np 5f": 13, "S 3p": 8, "Np 6d": 4, "Tl 6s": 1, "the rest": 12}, "shares_of_the_highest_filled_state_percent": {"Np 5f": 74, "S 3p": 20, "Tl 6s": 1, "Tl 6p": 1, "Np 6d": 1, "Bi 6p": 1, "the rest": 1}, "shares_of_the_lowest_empty_state_percent": {"Tl 6p": 44, "Bi 6p": 24, "Np 5f": 10, "S 3p": 6, "Np 6d": 3, "the rest": 13}}, "ground_state": {"method": "r²SCAN+rVV10", "program": "our DFT code", "energy_above_hull_meV_per_atom": 24, "magnetic_order": "antiferromagnetic"}, "notes_on_the_results": {"notes": ["Part of Tl 6p lies far down, among the s bands, which pull its lower mark down to −13.3 eV, and can pull its centre too, which comes out at −5.34 eV, so neither is given as a value.", "Part of Bi 6p lies far down, among the s bands, which pull its lower mark down to −12.2 eV, and can pull its centre too, which comes out at −5.31 eV, so neither is given as a value.", "Part of Np 6d lies far down, among the s bands, which pull its lower mark down to −13.3 eV, and can pull its centre too, which comes out at −5.15 eV, so neither is given as a value."]}, "run_times": {"this_property": ["Our DFT code, r²SCAN+rVV10 single point with density of states (24 atoms, 36 k-points, 288-point k-mesh for the density of states, spin-polarised): 3.4 min on 16 vCPUs (Intel Xeon)."]}}